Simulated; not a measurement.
{"formula": "Zr2Pd3Si4", "space_group": "Cmce", "property": "optical response and colour of a metal", "method": {"name": "r²SCAN", "program": "dft", "known_error": "In our tests on 21 metals, its reflectance near 633 nm missed the measured one by 4 percentage points in the median, but by 19 to 28 in copper, TiN and AuAl₂, and in an earlier test by 38 in VN."}, "notes": ["The spectrum is that of independent particles, without local fields or spin–orbit coupling. The free electrons' damping isn't calculated, but taken as 0.1 eV. The transitions between bands are smeared by 0.1 eV, and their lifetimes, which would smooth peaks and dips, are left out.", "A reflectance is a flat surface's at normal incidence, and the colour is that of its mirror reflection in daylight. They and ε are means over polarisations. The film is free-standing and has that mean ε, and the sunlight is AM1.5G. The sphere is far smaller than the wavelength, and a value for a range is a mean over photon energy.", "The lowest plasmon is taken as the first energy at which ε₁ rises through zero with an ε₂ under 2, or under 5 if that zero is sharp. The strongest peak of energy loss can lie far higher. Over 8 eV ε₁ often grazes zero, so the plasmon can be many eV wide, and another zero could have counted. Its energy hasn't been tested against measurement."], "values": {"unscreened_plasma_energy_of_free_electrons_eV": 3.05, "least_unscreened_plasma_energy_over_polarisations_eV": 2.37, "polarisation_of_plasmon_and_onset": "along a", "lowest_plasmon_eV": 18.41, "interband_onset_eV": null, "reflectance_percent": {"450 nm": 47, "550 nm": 49, "633 nm": 49, "650 nm": 50}, "permittivity_at_633_nm": {"ε1": 4.4, "ε2": 19}, "interband_ε2": {"0.5 eV": 45, "0.75 eV": 36, "1 eV": 30, "1.25 eV": 29, "1.5 eV": 26, "2 eV": 19, "3 eV": 15, "5 eV": 9.9}, "colour_CIELAB": {"L*": 75, "a*": -1, "b*": 3, "C*": 3}, "sunlight_absorbed_by_an_opaque_piece_percent": 47, "daylight_through_a_10_nm_film_percent": 24, "width_of_hyperbolic_range_eV": 0.0, "absorption_of_a_small_sphere_in_water_um2_per_um3": {"400 to 700 nm": 13, "700 to 1350 nm": 4.9}, "mean_interband_ε2_from_800_to_2500_nm": 32}, "structure": {"cell": {"a": 5.457, "b": 14.404, "c": 7.107}, "sites": [["Zr", "8f", 0, 0.0987, 0.4033], ["Pd", "4a", 0, 0, 0], ["Pd", "8e", 0.25, 0.2717, 0.25], ["Si", "8e", 0.25, 0.4384, 0.25], ["Si", "8f", 0, 0.1774, 0.0283]], "relaxed_in": "r²SCAN", "starting_structure": "a calculated one from the Alexandria database"}, "ground_state": {"method": "r²SCAN", "program": "dft", "energy_above_hull_meV_per_atom": 56, "magnetic_order": "none"}, "notes_on_the_results": {"notes": ["The free electrons' plasma energy is 3.05 eV (3.5 along a, 2.4 along b and 3.2 along c). The plasmon is given for light polarised along a, where the crystal conducts best. That polarisation's ε₁ first rises through zero at 0.79 eV, but with an ε₂ of 23 that is too damped to count as a plasmon. The lowest zero that is sharp, or has little loss, is the plasmon at 18.41 eV.", "For light polarised along a, the ε₂ of the transitions between bands is already over 1 at 0.3 eV, the lowest energy that is looked at, so no onset is given. A clear window, in which it stays under 1 just above the plasmon, is looked for only where the plasmon lies under 5 eV.", "At 633 nm, depending on the polarisation, it reflects 49% along a, 51% along b and 48% along c, a contrast of 3 points.", "The absorption of a small sphere of it in water has no strong, clear peak between 0.5 and 5 eV, but rises to 48 μm² per μm³ by 5 eV. The sphere's plasmon needs ε₁ near −3.5 and a small ε₂.", "From 3.60 eV to 6.43 eV, ε₁ is negative for one polarisation and positive for another, and that is the widest of several such stretches. But to count as hyperbolic it has to be larger in size than ε₂ in both, and no such range is 0.05 eV wide. Within that stretch it comes nearest at 5.81 eV, where ε is 0.31 + 8.3i along a, 1.5 + 8.6i along b and −1.4 + 8.2i along c."]}, "run_times": {"this_property": ["r²SCAN single point with independent-particle optics (18 atoms, 216 k-points, 108-point k-mesh for the optics, 231 bands, k·p interpolation between the k-points): 64 s on 16 vCPUs (AMD EPYC)."]}}